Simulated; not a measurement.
{"film": "amorphous InGaZnO₄ of low density (4.75 g/cm³)", "defect": "two H in an oxygen vacancy", "method": "Plane-wave PAW DFT in VASP 6.6.1, with the potentials In_d, Ga_d_GW, Zn, O and H, at 450 eV, in a periodic amorphous cell of about 72 metal atoms, made self-consistent at the one k-point (¼, ¼, ¼). Each run begins with a rough one in PBEsol, which in a charged cell gives a BRMIX warning, as it starts from neutral atoms. Every run is a single point at a structure that r²SCAN relaxed in our DFT code, in a cell that a learned potential had quenched. A defect's structure is a minimum from a search about one site. It needn't be the lowest there, nor its charge the stable one. The cell has one defect for about 100 O, and a uniform background cancels any charge. Its O are matched to the perfect film's by the least movement, which also names any vacant site, and a distance from the defect is from the nearest of that site and its H. r²SCAN and LAK are meta-GGAs, and HSE06 is a screened hybrid. A shift is a core electron's binding energy, as XPS sees it, less its element's mean in the perfect cell. An initial-state shift has no hole, and is that of the depth of r²SCAN's 1s level, for the metals too. A shift with the hole comes from the cost in total energy of taking an electron from one atom's O 1s, In 3d, Ga 2p or Zn 2p shell and out of the cell, while the valence electrons relax, without spin, and the atoms and the other core electrons are held. That cost less the 1s level's depth is set against its mean over eight O, or two atoms of that metal, drawn at random from the perfect cell, and the difference is added to the initial-state shift. A defect's cell is aligned with the perfect one on the levels of the half of the atoms that lie furthest from the defect. The atoms described are any hydroxyl's O, the nearest metal to any H on metal and, where electrons are trapped, the nearby metal or pair of metals whose spheres gain most s electrons in r²SCAN. Beside an H, those must also match the metals that hold the electrons in our DFT code. If that leaves no O or no metal, the most changed one is added, which is that within 4 Å whose 1s level the defect moves most, up or down. In, Ga and Zn count as bonded to O within 2.65, 2.35 and 2.5 Å, and to H within 2.45, 2.2 and 2.25, and H to O within 1.3.", "film's_making": "The film is modelled by 8 cubic, periodic and stoichiometric cells of 168 atoms, with no surface and no hydrogen of their own. A learned potential cooled each from a melt, at 10 K/ps from 1,900 to 700 K, in a swollen box that it then released, which left it less dense, with wider voids. r²SCAN relaxed the cells to zero pressure, though a cube keeps a shear stress of about 1 GPa, and aged them: it put a vacancy (neutral, and +2) or a proton at each O, or a hydride beside each metal atom, relaxed, undid that and relaxed again, and kept any form that was over 0.04 eV lower with no O–O or metal–metal bond. A wider search can still find lower ones. A sputtered or ALD film isn't made so, and its structure may differ.", "known_errors": "An initial-state shift can have the wrong sign beside a defect: in our first 450 or so defects, r²SCAN's hole added 0.4 to 1.0 eV at a hydroxyl, and took 0.3 to 1.0 eV from a metal with trapped electrons, 0.2 ± 0.1 from a hydride's metal and 0.1 ± 0.2 from an O beside a vacancy. Beside a charged defect that was alone, with no free carriers, the shifts would be roughly 0.2 eV higher for each positive charge and lower for each negative one, which can be 100% of them, and that isn't added. The few drawn atoms leave the zero of the shifts with a hole unsure by about 0.04 eV, or 8% of a shift of 0.5 eV. In five defects' cells, a cutoff of 600 eV or four k-points moved r²SCAN's shifts by at most 0.01 eV, or 2% of their mean size. Between gases, such shifts were within about 5% of those of PySCF with all electrons, though each metal had only two or three gases. No larger cell was tried, and no second code has repeated a film.", "lab_check": "Against hydroxyls' measured O 1s shifts in eight crystalline hydroxides and oxyhydroxides, r²SCAN's were 14% (0.16 eV) off on average, mostly too small, which passes our bar of 25%. LAK's and HSE06's were 12% off. In amorphous InGaZnO₄, ZnGa₂O₄ and ZnAl₂O₄, seven separations of O 1s from a metal's line, less the same in that metal's own oxide, were 92% (0.23 eV) off in r²SCAN, which misses that bar, though the sources themselves scatter by 0.1 to 0.3 eV. The shifts of metal–metal bonds in GaSe and InSe had the right sign and were 33% too small, but are too few for a test. No shift at a vacancy or a hydride was checked.", "series": "XPS shifts: pairs of H in oxygen vacancies in amorphous InGaZnO₄ of low density (4.75 g/cm³)", "cell": {"name": "cell 8, site 99, from a later search", "atoms_with_no_defect": "In24 Ga24 Zn24 O96", "side_Å": 13.98, "film's_density_g/cm³": 4.75}, "charge": "0", "hydrogen_is": "two H on metals", "metals_about_the_vacant_site_in_the_perfect_film": "In2GaZn", "atoms_within_4_Å_of_the_defect_or_described_below,_by_their_numbers_in_this_cell,_xyz_in_Å": "the vacant site: 1.03 0.85 -1.35; H 167: 0.00 0.00 0.00; H 168: 1.88 0.82 -1.30; Ga 42: -1.02 1.21 -0.31; In 16: 1.96 2.44 -0.54; Zn 61: -0.36 -1.57 1.09; In 6: 2.89 -0.45 -2.59; Zn 50: 0.16 0.41 -3.71; O 127: 1.32 -0.98 1.97; O 78: -0.23 2.90 -0.42; O 160: -2.18 0.93 1.11; O 131: 0.74 -1.21 -2.93; O 165: 4.52 0.68 -1.86; O 166: -1.66 0.80 -2.02; O 125: 0.49 -2.69 -0.19; O 132: 2.16 0.88 -4.13; O 147: 1.53 3.64 -2.31; O 144: 3.38 -1.79 -1.02; Ga 38: 1.48 0.74 2.53; O 84: 1.69 2.23 1.52; Ga 47: -0.10 -2.60 -1.89; O 85: 3.95 3.20 -0.41; Zn 57: 2.36 2.83 -3.85; Ga 33: 4.88 2.50 -1.80; O 158: -1.86 -2.02 2.19; Ga 31: -1.75 1.20 2.91; Ga 28: -0.12 4.26 -1.69; O 129: -0.10 0.82 3.53; O 101: -1.90 -2.50 -1.99; In 5: 5.13 -0.80 -0.48; O 77: -0.73 1.79 -4.56", "about_this_form": ["The perfect film here is a lower form of the cell, to which the search for this defect led, though the drawn atoms are the first form's.", "The film doesn't go back once this defect is undone, so its changes include a lasting rearrangement."], "atoms": [{"line": "O 1s of atom 165", "is": "the most changed O within 4 Å", "neighbours_(and_how_many_O_each_metal_has)": "Ga at 1.86 Å (4 O), In at 2.11 Å (5 O), In at 2.11 Å (5 O)", "from_the_defect_Å": 2.7, "in_the_perfect_film": "Ga at 1.90 Å (4 O), In at 2.13 Å (5 O), In at 2.23 Å (6 O), In at 2.43 Å (6 O)", "moved_from_there_Å": 0.87, "initial-state_shift_in_r²SCAN_eV": 0.13, "of_which_the_change_from_the_perfect_film_eV": -0.46, "shift_with_the_hole_eV": {"r²SCAN": 0.14, "LAK": 0.18, "HSE06": 0.18}}, {"line": "Ga 2p of atom 42", "is": "the nearest metal to an H on metal", "neighbours": "O at 1.84, 1.87 and 1.88 Å; H at 1.61 Å; nearest metal Zn at 3.18 Å", "from_the_defect_Å": 1.61, "in_the_perfect_film": "O at 1.83, 1.87, 1.87 and 1.88 Å; nearest metal In at 2.96 Å", "moved_from_there_Å": 0.51, "initial-state_shift_in_r²SCAN_eV": 0.38, "of_which_the_change_from_the_perfect_film_eV": 0.17, "shift_with_the_hole_eV": {"r²SCAN": 0.18, "LAK": 0.2, "HSE06": 0.2}}, {"line": "In 3d of atom 16", "is": "the nearest metal to an H on metal", "neighbours": "O at 2.09, 2.13, 2.18 and 2.24 Å; H at 1.79 Å; nearest metal Ga at 2.99 Å", "from_the_defect_Å": 1.79, "in_the_perfect_film": "O at 2.10, 2.13, 2.17, 2.19, 2.36 and 2.43 Å; nearest metal Ga at 2.96 Å", "moved_from_there_Å": 0.17, "initial-state_shift_in_r²SCAN_eV": 0.49, "of_which_the_change_from_the_perfect_film_eV": 0.14, "shift_with_the_hole_eV": {"r²SCAN": 0.31, "LAK": 0.35, "HSE06": 0.31}}], "other_atoms_within_4_Å": {"columns": "the atom (and its neighbours), its distance from the defect in Å, its initial-state shift in r²SCAN, and the change in that from the perfect film, in eV", "rows": ["Zn 61 (3 O and 1 H, was 4 O) 1.95 0.32 0.51", "In 6 (5 O and 1 H, was 6 O) 2.07 -0.02 0.16", "Zn 50 (3 O, was 5 O) 2.56 0.87 0.82", "O 127 (Ga2Zn) 2.56 0.26 0.14", "O 78 (InGa2) 2.58 0.29 0.29", "O 160 (InGa2, was Ga2Zn) 2.61 0.10 -0.41", "O 131 (InGaZn2) 2.62 0.65 0.34", "O 166 (In2Ga, was In2GaZn) 2.73 0.53 0.04", "O 125 (InGaZn) 2.74 -0.28 0.14", "O 132 (In2Zn2) 2.85 0.43 0.30", "O 147 (InGaZn) 3.00 0.10 0.12", "O 144 (In3) 3.02 -0.30 0.27", "Ga 38 (4 O) 3.03 0.26 0.01", "O 84 (InGaZn) 3.16 0.28 0.02", "Ga 47 (4 O) 3.22 -0.18 0.26", "O 85 (InGaZn) 3.28 0.39 0.06", "Zn 57 (4 O) 3.28 0.48 0.12", "Ga 33 (4 O) 3.48 0.35 -0.06", "O 158 (InZn2) 3.52 0.05 0.01", "Ga 31 (4 O) 3.60 -0.03 -0.22", "Ga 28 (4 O) 3.61 0.28 0.25", "O 129 (Ga2Zn) 3.63 0.10 0.13", "O 101 (InGa2) 3.71 -0.16 0.20", "In 5 (5 O) 3.72 -0.10 0.11", "O 77 (In2Zn) 3.79 0.25 0.39"]}, "initial-state_shifts_in_r²SCAN_of_the_cell's_95_O": {"mean_change_from_the_perfect_film_of_the_16_within_4_Å_eV": 0.1, "greatest_eV": {"here": 0.78, "at_the_same_sites_in_the_perfect_film": 0.79}, "number_over_+0.8_eV": {"here": 0, "at_the_same_sites_in_the_perfect_film": 0}}, "mean_seconds_for_one_hole_on_16_vCPUs,_with_the_last_two_starting_from_r²SCAN's_orbitals": {"the start in PBEsol": 414, "r²SCAN": 715, "LAK": 844, "HSE06": 2920}, "run_times": ["r²SCAN ground state, with core levels and field gradients, in VASP, 2 runs (168 to 169 atoms): 892 to 913 s each on 16 vCPUs (AMD EPYC, Intel Xeon).", "single points with a core hole in r²SCAN, then LAK, then HSE06, in VASP, 3 runs (169 atoms): 4,269 to 5,442 s each on 16 vCPUs (AMD EPYC, Intel Xeon).", "LAK ground state, with core levels and field gradients, in VASP (169 atoms): 887 s on 16 vCPUs (AMD EPYC).", "HSE06 ground state, with core levels and field gradients, in VASP (169 atoms): 4,640 s on 16 vCPUs (AMD EPYC)."]}